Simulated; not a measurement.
{"formula": "CaY2Zn2", "space_group": "Cmcm", "property": "plasma frequency and Fermi velocity", "method": {"name": "r²SCAN", "program": "The DFT code and BoltzTraP2 26.3.1", "known_error": "In our tests on 28 metals, its plasma frequencies missed the measured ones by 13% in the median and were mostly too high, most of all in the magnets Fe and FeSn, at 1.7 and 2.6 times the measured."}, "notes": ["BoltzTraP2 interpolated the bands from 1023 irreducible k-points. The sums over the Fermi surface are at 300 K, without spin–orbit coupling. The plasma frequency is Drude's, unscreened. All electrons are taken to have one mean free path λ, which isn't calculated. Correlations that make electrons heavier are left out."], "structure": {"cell": {"a": 3.627, "b": 26.795, "c": 5.221}, "sites": [["Ca", "4c", 0, 0.1413, 0.25], ["Y", "4c", 0, 0.7711, 0.25], ["Y", "4c", 0, 0.953, 0.25], ["Zn", "4c", 0, 0.3597, 0.25], ["Zn", "4c", 0, 0.5436, 0.25]], "relaxed_in": "r²SCAN", "starting_structure": "a calculated one from the Alexandria database"}, "values": {"plasma_frequency_eV": 2.94, "rms_fermi_velocity_1e5_m_per_s": 3.52, "resistivity_times_mean_free_path_1e-16_ohm_m2": 21.6, "lowest_plasma_frequency_eV": 1.88, "highest_plasma_frequency_eV": 3.89, "resistivity_times_mean_free_path_along_best_axis_1e-16_ohm_m2": 14.1, "resistivity_times_mean_free_path_along_worst_axis_1e-16_ohm_m2": 43.5}, "ground_state": {"method": "r²SCAN", "program": "dft", "energy_above_hull_meV_per_atom": 73, "magnetic_order": "none"}, "notes_on_the_results": {"notes": ["The plasma frequency is 3.89 eV along a, 2.69 along c and 1.88 along b, with a root mean square of 2.94. On their own k-mesh, these sums have 0.68 states per eV and atom at the Fermi level.", "The resistivity times λ is 14.1 × 10⁻¹⁶ Ω m² along a, 22.1 along c and 43.5 along b, with a harmonic mean of 21.6."]}, "run_times": {"this_property": ["r²SCAN single point with band energies, 7 runs (10 atoms, 288 k-points): from 8 s (bands at 80 k-points) to 19 s (bands at 1,023 k-points) on 16 vCPUs, summing to 1.9 min.", "BoltzTraP2, band interpolation and Boltzmann transport, 4 runs (10 atoms, 8 bands): from 3 s (80 irreducible k-points) to 9 s (1,023 irreducible k-points) on 4 vCPUs, summing to 20 s.", "Together these used 31 vCPU-minutes."]}}